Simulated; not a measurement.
{"property": "adsorption energy", "adsorbate": "SiMe3F", "adsorbate_name": "fluorotrimethylsilane", "adsorbate_formula": "C3H9FSi", "surface": "bare CoSi₂(111), ending in a Si–Co–Si trilayer", "series": ["Adsorption of trimethylsilyl compounds, Me3SiX, on bare CoSi₂(111), ending in a Si–Co–Si trilayer, changing the group X", "Adsorption of SiMe3F on bare silicides and aluminides, changing the compound"], "definition": "The energy of the slab with one adsorbate, less those of the relaxed clean slab and the free adsorbate, so that a negative one means binding. It has no zero-point, thermal or spin–orbit term.", "method": "Plane-wave PAW DFT, with a dipole correction and Gaussian smearing of 0.2 eV, extrapolated to none. r²SCAN+rVV10 relaxed the slabs at a cutoff of 570 eV with a shifted 3×3 mesh. rev-vdW-DF2 and vdW-DF2 each relaxed the lowest structure and its references again, with no search of its own (so a looser form may be lower in it) and with the slab scaled to its own lattice, at 510 eV (570 for vdW-DF2). The free adsorbate is in a box, at Γ with 0.01 eV of smearing, relaxed from a conformer that the learned potential OrbMol chose. The DFT code's cutoffs are the middle of a smooth edge, and its single points have its search for lower electronic states. The slab's runs have no spin.", "slab": "The slab was cut from the bulk crystal, with 3 Si–Co–Si trilayers. The lowest is held at the bulk's places. Its cell has 54 Si and 27 Co, and one adsorbate on one side, which is 0.91 per nm².", "search": "The learned potential PET-MAD with D3 and another learned potential proposed poses from 240 starts and 48 further moves. DFT took a few steps in 10 trials, and went on to relax 4. The search was for the whole molecule, and didn't look for its reactions, whose products may lie much lower. Starts were put in contact, so a barrier may lie between the gas and a structure here.", "known_errors": "This sort of face wasn't checked against measurements. On others r²SCAN+rVV10 mostly bound small adsorbates too strongly, with mean errors of 23% for atoms, radicals and CO on bare metals, 31% for other molecules there and 41% on bare conducting compounds. Against the RPA on its own structures, on Cu, Ru, Mo and TiN, r²SCAN+rVV10 bound molecules more strongly by 0.42 eV on average (44%, in 38 cases), and atoms and radicals by 0.45 eV (12%, in 17). rev-vdW-DF2 did so by 21% and 13%. In 70 random cases, two searches that were at least as thorough as this one differed by over 0.05 eV in five (by up to 1.2 eV, or about 50%), and in a sixth only one of them found a minimum with the molecule whole. So a lower structure is missed in a few per cent or more. In 25 cases, 1.3 to 2 times the area moved the energy by 0.02 eV on average (1%), and 0.19 at most. On ten metallic faces two more held layers moved CO's and O's energies by 0.06 eV on average (2%), and by 0.13 at most.", "adsorption_energy_eV": {"r²SCAN+rVV10": -0.37, "rev-vdW-DF2": -0.34, "vdW-DF2": -0.34}, "agreement": "The 3 functionals agree on the sign. They span 0.03 eV, or 8% of r²SCAN+rVV10's value.", "in_r²SCAN+rVV10": {"geometry": {"about": "A bond here is a distance within 0.4 Å of the sum of two covalent radii, or 0.3 Å with H.", "binding": "No atom of it is within bonding distance of the surface, and it has no ordinary hydrogen bond.", "pair_that_comes_nearest_to_a_bond_ang": {"adsorbate F to surface Si": 3.35}, "height_of_its_lowest_F_over_the_outermost_Si_ang": 2.72, "largest_move_in_the_slab_but_for_H_ang": {"Co": 0.04}, "shortest_distance_to_its_periodic_images_ang": 6.39}, "parts_of_the_energy_eV": {"straining_the_slab": 0.0, "straining_the_adsorbate": 0.0, "between_its_periodic_images_without_the_slab": 0.0, "joining_the_two_in_those_shapes": -0.37}, "rVV10's_term_within_the_whole_eV": -0.27, "bader_charges_e": {"net_on_the_adsorbate's_atoms": -0.05}, "dipole_of_the_free_adsorbate_debye": 1.78, "work_function_clean_and_covered_eV": [5.33, 4.86], "structure": {"about": "In Å, from the slab's nearest atom, with z along the outward normal.", "cell_ang": [[11.259, 0.0, 0.0], [-5.629, 9.75, 0.0], [0.0, 0.0, 29.0]], "adsorbate": ["Si 0.01 -2.60 3.82", "C -1.54 -1.61 3.53", "H -1.53 -1.13 2.54", "H -1.64 -0.81 4.28", "H -2.43 -2.23 3.59", "C 0.00 -3.39 5.49", "H -0.88 -4.03 5.63", "H 0.89 -4.02 5.63", "H 0.00 -2.64 6.29", "C 1.54 -1.59 3.54", "H 2.44 -2.21 3.61", "H 1.63 -0.80 4.29", "H 1.54 -1.12 2.56", "F 0.02 -3.80 2.74"], "nearest_atoms_of_the_slab": ["Si 0.00 0.00 0.00", "Si -1.87 -3.25 0.00", "Si 1.87 -3.25 0.00", "Si 3.75 0.00 0.03", "Si -3.75 0.00 0.03", "Co 0.00 -2.17 -0.68", "Si 0.00 -6.50 0.02", "Co -1.88 1.08 -0.64", "Co 1.88 1.08 -0.63", "Si -1.88 -1.08 -1.43"]}}, "as_the_other_functionals_relaxed_it": {"rev-vdW-DF2": {"lattice_longer_by_percent": 0.8, "distance_from_its_F_to_Si_ang": 3.38}, "vdW-DF2": {"lattice_longer_by_percent": 3.1, "distance_from_its_F_to_Si_ang": 3.45}}, "orbital_levels_from_the_vacuum_eV": {"about": "An empty level within 1.2 eV of the vacuum is left out.", "r²SCAN+rVV10": {"free_adsorbate": {"highest_filled": -7.49}}}, "runs_below": "They are those on the slab with its adsorbate, and any that ran out of memory. The references' had like inputs, and are left out with their warnings. The first steps were stopped after six on purpose, which the DFT code can call a failure.", "run_times": ["relaxations with a learned potential, and not DFT (95 atoms): 30 s on one shared H100.", "search for poses with the learned potential PET-MAD-S 1.6.0 and D3 (95 atoms): 1,911 s on 16 vCPUs (AMD EPYC).", "r²SCAN+rVV10 first steps from several poses in the DFT code, 3 runs (95 atoms): 1,081 to 1,422 s each on 8 vCPUs (AMD EPYC, Intel Xeon).", "r²SCAN+rVV10 relaxation, 2 runs (95 atoms): 400 to 404 s each on 8 vCPUs (Intel Xeon).", "r²SCAN+rVV10 single point, 4 runs (95 atoms): 394 to 1,213 s each on 8 vCPUs (AMD EPYC, Intel Xeon).", "rev-vdW-DF2 relaxation (95 atoms): 1,292 s on 8 vCPUs (Intel Xeon).", "rev-vdW-DF2 single point (95 atoms): 105 s on 8 vCPUs (AMD EPYC).", "vdW-DF2 relaxation (95 atoms): 808 s on 8 vCPUs (AMD EPYC).", "vdW-DF2 single point (95 atoms): 93 s on 8 vCPUs (AMD EPYC)."]}